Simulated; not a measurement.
{"formula": "Pt6Cu2B", "space_group": "Fm-3m", "property": "plasma frequency and Fermi velocity", "method": {"name": "r²SCAN", "program": "The DFT code and BoltzTraP2 26.3.1", "known_error": "In our tests on 28 metals, its plasma frequencies missed the measured ones by 13% in the median and were mostly too high, most of all in the magnets Fe and FeSn, at 1.7 and 2.6 times the measured."}, "notes": ["BoltzTraP2 interpolated the bands from 364 irreducible k-points. The sums over the Fermi surface are at 300 K, without spin–orbit coupling. The plasma frequency is Drude's, unscreened. All electrons are taken to have one mean free path λ, which isn't calculated. Correlations that make electrons heavier are left out."], "structure": {"cell": {"a": 7.969}, "sites": [["Pt", "24e", 0.2583, 0, 0], ["Cu", "8c", 0.25, 0.25, 0.25], ["B", "4a", 0, 0, 0]], "relaxed_in": "r²SCAN", "starting_structure": "a calculated one, made by putting other elements into a structure from the Materials Project or the Crystallography Open Database and relaxing it with the learned potential PET-OMat"}, "values": {"plasma_frequency_eV": 4.62, "rms_fermi_velocity_1e5_m_per_s": 3.75, "resistivity_times_mean_free_path_1e-16_ohm_m2": 9.43}, "ground_state": {"method": "r²SCAN", "program": "dft", "energy_above_hull_meV_per_atom": 41, "magnetic_order": "none"}, "notes_on_the_results": {"notes": ["On their own k-mesh, these sums have 0.82 states per eV and atom at the Fermi level."]}, "run_times": {"this_property": ["r²SCAN single point with band energies, 3 runs (9 atoms, 7×7×7 k-mesh): from 10 s (bands at 29 k-points) to 14 s (bands at 145 k-points) on 4 vCPUs (AMD EPYC), summing to 37 s.", "r²SCAN single point with band energies, 4 runs (9 atoms, 7×7×7 k-mesh): from 11 s (bands at 364 k-points) to 17 s (bands at 320 k-points) on 16 vCPUs (AMD EPYC), summing to 59 s.", "BoltzTraP2, band interpolation and Boltzmann transport, 4 runs (9 atoms, 10 bands): from 7 s (72 irreducible k-points) to 9 s (364 irreducible k-points) on 4 vCPUs (AMD EPYC), summing to 32 s.", "Together these used 20 vCPU-minutes."]}}